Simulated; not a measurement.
{"formula": "Li3Pa2US6", "space_group": "C2/m", "property": "band gap", "method": {"name": "HSE06, without phonons or spin–orbit coupling", "program": "dft", "known_error": "In our tests HSE06 left no gap in two magnets that are measured to have one of about 1 eV or more."}, "notes": ["The calculation keeps the crystal's symmetry, so it could miss a gap that needs orbitals or charges to order, or atoms to pair.", "The remaining notes are on the crystal's structure and ground state.", "Few compounds of Pa have been made, so a missing competing phase is likelier than usual.", "A partly filled 5f shell has several states in r²SCAN, and a calculation can end in one that is up to 0.1 eV per atom above the lowest, with another gap and another ranking of the magnetic orders.", "The ground state's moments on protactinium and uranium are the spins alone, without the orbital moments that spin–orbit coupling brings. The real moments on protactinium and uranium, and their order, may be quite different, or they may vanish.", "r²SCAN puts the filled 5f levels of protactinium and uranium too high and the empty ones too low, which can close a gap.", "r²SCAN can give a metal moments that are too large, or that the real one lacks, and can choose the wrong order."], "caution": "Some of these results are doubtful; see the notes after them.", "values": {"band_gap_eV": 0.0}, "structure": {"cell": {"a": 16.998, "b": 3.843, "c": 7.811, "beta": 103.73}, "sites": [["Li", "2a", 0, 0, 0], ["Li", "4i", 0.3337, 0, 0.6677], ["Pa", "4i", 0.3327, 0, 0.1667], ["U", "2c", 0, 0, 0.5], ["S", "4i", 0.1643, 0, 0.0907], ["S", "4i", 0.1697, 0, 0.5781], ["S", "4i", 0.4994, 0, 0.7588]], "relaxed_in": "r²SCAN", "starting_structure": "a calculated one from the Alexandria database"}, "ground_state": {"method": "r²SCAN", "program": "dft", "energy_above_hull_meV_per_atom": 56, "band_gap_eV": 0.0, "band_gap_with_spin_orbit_eV": 0.0, "magnetic_order": "antiferromagnetic"}, "notes_on_the_results": {"notes": ["HSE06's state is the lower of two that were found with the d or f orbitals filled differently, by 6 meV per atom."]}, "run_times": {"this_property": ["HSE06 single point with band energies, 3 runs (24 atoms, 48 k-points, bands at 8 k-points, spin-polarised): 20 min to 2.4 h each on 32 vCPUs (AMD EPYC), summing to 4.2 h.", "PBEsol+U single point, 3 runs (24 atoms, 12 k-points, spin-polarised): 30 s to 2.5 min each on 4 vCPUs (AMD EPYC), summing to 3.5 min.", "PBEsol+U search for the lowest filling of the orbitals (24 atoms, 12 k-points, spin-polarised, light settings): 3.7 min on 4 vCPUs (AMD EPYC).", "HSE06 single point with band energies, with its SCF unconverged, 2 runs (24 atoms, 48 k-points, bands at 8 k-points, spin-polarised): 3.8 to 8.3 min each on 32 vCPUs (AMD EPYC).", "Together these used 141 vCPU-hours."]}}